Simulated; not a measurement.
{"formula": "YVO4", "space_group": "I4_1/a", "property": "point defect", "of": {"defect": "Cl on O's site"}, "method": {"name": "HSE06 supercell at one k-point, with the atoms held where r²SCAN left them after a search in PBEsol, and corrected for its size", "program": "VASP 6.6.1, with our DFT code for the band gap and the permittivities, and pydefect 0.10.1 for the correction", "known_error": "Twenty donors' levels were 0.13 eV from measured ones on average, but the eight deeper than 0.1 eV were 0.3 off and the worst 1.2."}, "notes": ["Charges from +1 to −1 were calculated, in a supercell of 60 atoms whose images lie 9.7 Å apart. There, at one mean-value k-point, away from Γ, VASP relaxed seven defect structures with PBEsol, and then, with r²SCAN, the best at each charge that the defect held. A relaxation stops, often at its first step in the second functional, once it is predicted to gain under 4 meV more in the first or 8 meV in the second, and that gain is counted. One that runs out of steps may have up to 50 meV left. The size correction (after Kumagai and Oba) uses a static permittivity of 12.0 to 17.4 by axis.", "Only the nearest neighbours are listed, so longer bonds may be left out.", "In such a compound of V, HSE06's gap may be too wide as well as too narrow, and the levels' depths err with it.", "The remaining notes are on the crystal's structure and ground state.", "A real form can lie above another if it is made at high pressure or temperature. DFT can also misrank two forms, as r²SCAN puts rutile above anatase, and hcp Co above bcc.", "In our tests on thirteen oxides of pentavalent V, the gap in r²SCAN was from 13% narrower than the measured one to 30% wider, and more often wider."], "caution": "Some of these results are doubtful; see the notes after them.", "values": {"host_band_gap_eV": 4.4, "stable_charges": [1, 0], "transition_levels": [{"charges": "+1/0", "above_valence_band_eV": 2.54, "below_conduction_band_eV": 1.86}]}, "structure": {"origin_choice": 2, "cell": {"a": 5.028, "c": 11.203}, "sites": [["Y", "4a", 0, 0.25, 0.125], ["V", "4b", 0, 0.25, 0.625], ["O", "16f", 0.1446, 0.0034, 0.2946]], "relaxed_in": "r²SCAN", "starting_structure": "a calculated one from the Materials Project"}, "ground_state": {"method": "r²SCAN", "program": "our DFT code", "energy_above_hull_meV_per_atom": 24, "magnetic_order": "none"}, "notes_on_the_results": {"notes": ["VASP then ran HSE06 on two of the defect's structures and on the perfect cell, with the atoms held. Those are the states that were stable in r²SCAN or might become so, and the hybrid hasn't tested any other charge. The valence-band top is the perfect cell's highest level, moved by r²SCAN's step from its k-point to the true top, and the gap of 4.4 eV is HSE06's by our DFT code.", "As the Fermi level rises through the gap, the defect's charge goes from +1 to 0. (+1/0) lies 2.54 eV above the valence-band top and 1.86 eV below the conduction-band bottom. No negative state was found to be stable in the gap.", "Counting from the valence-band top, the study from r²SCAN's energies, in the same gap, has (+1/0) at 2.92 eV.", "At a charge of +1, it has 1 V at 2.33 Å, 2 Y at 2.61 to 2.64 Å and 4 O at 2.74 to 2.80 Å, where O had 1 V at 1.72 Å, 2 Y at 2.35 to 2.38 Å and 4 O at 2.71 to 2.75 Å, and one V atom has moved 0.8 Å away from the defect's site. At a charge of 0, with one unpaired electron and 87% of the atoms' spin on one V, it has 1 V at 2.31 Å, 2 Y at 2.61 Å and 2 O at 2.74 to 2.80 Å, where O had 1 V at 1.72 Å, 2 Y at 2.35 to 2.38 Å and 2 O at 2.71 Å, and one V atom has moved 0.7 Å away from the defect's site.", "At a charge of −1 the extra electrons spread widely from each of the search's usual starting structures that settled in PBEsol, whose conduction band lies too low. A DX centre isn't ruled out.", "The remaining notes are on the crystal's structure and ground state.", "The crystal lies 24 meV per atom above another structure of this formula, a measured one (COD 9009764) in space group I4_1/amd."]}, "run_times": {"this_property": ["Our DFT code, r²SCAN single point (12 atoms, 75 k-points): 4 s on 4 vCPUs (Intel Xeon 6975P-C).", "Our DFT code, HSE06 single point with band energies (12 atoms, 32 k-points, bands at 2 k-points): 19 s on 16 vCPUs (Intel Xeon).", "Our DFT code, r²SCAN single point with band energies (12 atoms, 128 k-points, bands at 4 k-points): 6 s on 4 vCPUs (AMD EPYC).", "Our DFT code, r²SCAN DFPT Γ-point phonons, permittivity and Born charges with their ground state (12 atoms, 75 k-points, further k-points of its own for the field's response): 27 s on 4 vCPUs (Intel Xeon 6975P-C).", "pydefect, finite-size charge corrections, 7 runs: 2 s each on 4 vCPUs (AMD EPYC), summing to 14 s.", "Its runs, timed or not, include those on the perfect crystal, and the semilocal search for the defect's structures."]}}